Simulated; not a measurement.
{"formula": "HfPdPt", "space_group": "P-3m1", "property": "orbital make-up of the electronic states", "method": {"name": "r²SCAN, with Löwdin's projections of the states", "program": "our DFT code", "known_error": "In our tests on 61 crystals, our DFT code and VASP agreed within 0.05 eV on a centre and 1 point on a share nine times in ten, but another choice of orbitals often changes a share by 10 to 60% of itself, and typically moves a centre by 0.1 eV, or by 0.3 for an early metal's d and 0.7 for a metal's p."}, "notes": ["Our DFT code projects the states on free atoms' orbitals, made orthogonal by Löwdin's method, and our own script averages over energy, so counts and shares are approximate.", "A shell's centre is the mean energy of the middle 80% of its filled states, over all its element's atoms, and its marks are the means around their 10% and 90% points. Its count includes its share of the bonds, so a formally empty shell has one too.", "Energies are from the Fermi level, and states are counted down to −12 eV, or −17 for Hf 5d. A shell may have gaps between its marks, so its centre is a mean and needn't be a level. Weight in a distant band can pull a mark far out, and the centre too.", "Densities of states are of both spins, and are converged to about 5%, except beside narrow peaks and in dips. Those at the Fermi level are averaged over about 0.1 eV, so beside a steep edge they take in its tail.", "The rest of the states lies in shells that aren't named, such as most elements' outer s, or in no orbital, as between the atoms. Most metals' empty p shells aren't projected on, so their neighbours' counts and shares take in part of that weight.", "These states are calculated without spin–orbit coupling, which would split Hf 5d and Pt 5d.", "The remaining notes are on the crystal's structure and ground state.", "The crystal's structure is within 0.1 Å of space group P6_3/mmc."], "values": {"filled_shells": {"Hf 5d": {"electrons_per_atom": 2.8, "centre_eV": -3.36, "lower_mark_eV": -5.7, "upper_mark_eV": -0.4}, "Pd 4d": {"electrons_per_atom": 9.3, "centre_eV": -3.11, "lower_mark_eV": -5.1, "upper_mark_eV": -1.5}, "Pt 5d": {"electrons_per_atom": 8.9, "centre_eV": -4.01, "lower_mark_eV": -5.4, "upper_mark_eV": -2.1}}, "states_at_the_fermi_level_per_eV_per_atom": 0.51, "mean_states_per_eV_per_atom_in_ranges_from_the_fermi_level": {"−1.5 to 0 eV": 0.53, "−0.3 to 0 eV": 0.58, "0 to 0.3 eV": 0.45, "0 to 1.5 eV": 0.54}, "shares_at_the_fermi_level_percent": {"Hf 5d": 47, "Pd 4d": 19, "Pt 5d": 9, "the rest": 25}, "states_at_the_fermi_level_per_eV_per_atom_of_its_element": {"Hf 5d": 0.73, "Pd 4d": 0.28, "Pt 5d": 0.14}}, "structure": {"cell": {"a": 4.633, "c": 5.503}, "sites": [["Hf", "2d", "1/3", "2/3", 0.2486], ["Pd", "1a", 0, 0, 0], ["Pd", "1b", 0, 0, 0.5], ["Pt", "2d", "1/3", "2/3", 0.749]], "relaxed_in": "r²SCAN", "starting_structure": "a calculated one from the Alexandria database"}, "ground_state": {"method": "r²SCAN", "program": "our DFT code", "energy_above_hull_meV_per_atom": 69, "magnetic_order": "none"}, "notes_on_the_results": {"notes": ["Within 1.5 eV of the Fermi level the density of states, per eV and atom and averaged over about 0.1 eV, is highest (0.72) at +1.00 eV. Within 1.5 eV of the Fermi level it is lowest (0.43) at +1.40 eV."]}, "run_times": {"this_property": ["Our DFT code, r²SCAN single point with density of states (6 atoms, 567 k-points, 3,072-point k-mesh for the density of states): 22 s on 16 vCPUs (AMD EPYC)."]}}